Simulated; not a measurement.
{"formula": "Pb(OH)I", "space_group": "Pnma", "property": "point defect", "of": {"defect": "O vacancy"}, "method": {"name": "DD-RSH-CAM supercell at one k-point, with the atoms held where r²SCAN left them after a search in PBEsol, and corrected for its size", "program": "VASP 6.6.1, with our DFT code for the band gap and the permittivities, and pydefect 0.10.1 for the correction", "known_error": "Seven anion vacancies' levels were 0.2 eV from measured ones on average."}, "notes": ["Charges from +4 to −2 were calculated, in a supercell of 64 atoms whose images lie 11.6 Å apart. There, at one mean-value k-point, away from Γ, VASP relaxed 14 defect structures with PBEsol, and then, with r²SCAN, the best at each charge that the defect held. A relaxation stops, often at its first step in the second functional, once it is predicted to gain under 4 meV more in the first or 8 meV in the second, and that gain is counted. One that runs out of steps may have up to 50 meV left. The size correction (after Kumagai and Oba) uses a static permittivity of 16 to 40 by axis.", "In our tests on nine oxides of Zn, Cd or main-group metals, DD-RSH-CAM's gap was always wider than the measured one, by 0.7 eV on average. So this gap may be too wide, and levels may lie nearer one edge or both than is given.", "The remaining notes are on the crystal's structure and ground state.", "The gap in r²SCAN is typically 20 to 30% too narrow, by our tests.", "With spin–orbit coupling a gap in r²SCAN is usually too narrow, so it needn't be nearer the real one than the gap without."], "caution": "Some of these results are doubtful; see the notes after them.", "values": {"host_band_gap_eV": 4.23, "stable_charges": [2, 0, -2], "transition_levels": [{"charges": "+2/0", "above_valence_band_eV": 1.64, "below_conduction_band_eV": 2.59}, {"charges": "0/-2", "above_valence_band_eV": 3.71, "below_conduction_band_eV": 0.52}]}, "structure": {"cell": {"a": 7.913, "b": 4.233, "c": 10.558}, "sites": [["Pb", "4c", 0.1803, 0.25, 0.0794], ["O", "4c", 0.3858, 0.25, 0.4656], ["H", "4c", 0.3145, 0.25, 0.3911], ["I", "4c", 0.4483, 0.25, 0.819]], "relaxed_in": "r²SCAN", "starting_structure": "a calculated one from the Materials Project"}, "ground_state": {"method": "r²SCAN", "program": "our DFT code", "energy_above_hull_meV_per_atom": 0, "magnetic_order": "none"}, "notes_on_the_results": {"notes": ["VASP then ran DD-RSH-CAM on five of the defect's structures and on the perfect cell, with the atoms held. Those are the states that were stable in r²SCAN or might become so, and the hybrid hasn't tested any other charge. The valence-band top is the perfect cell's highest level, moved by r²SCAN's step from its k-point to the true top, and the gap of 4.2 eV is DD-RSH-CAM's by our DFT code. These values leave out spin–orbit coupling, which narrows the ground state's gap by 0.61 eV. DD-RSH-CAM's share of exact exchange falls from 100% at short range to 19% at long range, which is the inverse of the crystal's electronic permittivity, and is half way between at 0.4 Å.", "As the Fermi level rises through the gap, the defect's charge goes from +2 to 0, then −2. (+2/0) lies 1.64 eV above the valence-band top and 2.59 eV below the conduction-band bottom. It takes more than one electron at once (negative U), and there the charge +1 lies 1.20 eV higher. (0/−2) lies 3.71 eV above the valence-band top and 0.52 eV below the conduction-band bottom. It takes more than one electron at once (negative U), and there the charge −1 lies 0.17 eV higher.", "Counting from the valence-band top, the study from r²SCAN's energies, in HSE06's gap of 3.7 eV, has (+2/0) at 1.28 eV; (0/−2) at 3.36 eV. That puts (+2/0) 2.40 eV and (0/−2) 0.33 eV below HSE06's conduction-band bottom.", "At a charge of +2, one H atom nearby moves 2.1 Å away from the site, and then has 2 I at 1.85 to 2.01 Å. At a charge of 0, one H atom nearby moves 1.1 Å, into the empty site, and then has 3 Pb at 2.09 to 2.50 Å. At a charge of −2, one H atom nearby moves 1.3 Å, into the empty site, and then has 2 Pb at 1.96 to 2.15 Å.", "At a charge of +2, DD-RSH-CAM leaves a force of 0.9 eV/Å, net of any in the perfect cell, on an atom, so that state might gain up to some tenths of an eV by relaxing.", "At a charge of 0 it has in effect become H on O's site beside a vacancy of H. No barrier to that change was calculated, so a plain vacancy may persist, with other levels. Only the nearest neighbours are listed, so longer bonds may be left out."]}, "run_times": {"this_property": ["Our DFT code, r²SCAN DFPT permittivity and Born charges with their ground state (16 atoms, 36 k-points, further k-points of its own for the field's response): 23 s on 16 vCPUs (AMD EPYC).", "Our DFT code, RPA@r²SCAN dielectric matrix at one q-point with its ground state (16 atoms, 2 k-points, 1,475 empty bands, 150 eV screening cutoff): 63 s on 16 vCPUs (Intel Xeon).", "Our DFT code, DD-RSH-CAM single point (16 atoms, 20 k-points): 78 s on 16 vCPUs (Intel Xeon).", "Our DFT code, DD-RSH-CAM's screened stand-in single point with band energies (16 atoms, 20 k-points, bands at 7 k-points): 3.1 min on 16 vCPUs (Intel Xeon).", "Our DFT code, r²SCAN single point, 2 runs (16 atoms): 11 s (36 k-points) and 21 s (120 k-points) on 4 vCPUs (AMD EPYC).", "Our DFT code, HSE06 single point with band energies (16 atoms, 20 k-points, bands at 7 k-points): 1.8 min on 16 vCPUs (AMD EPYC).", "Our DFT code, r²SCAN single point with band energies (16 atoms, 72 k-points, bands at 4 k-points): 24 s on 4 vCPUs (Intel Xeon).", "Our DFT code, r²SCAN DFPT Γ-point phonons, permittivity and Born charges with their ground state (16 atoms, 36 k-points, further k-points of its own for the field's response): 91 s on 16 vCPUs (Intel Xeon).", "Our DFT code, r²SCAN DFPT Γ-point phonons with their ground state (16 atoms, 120 k-points): 77 s on 16 vCPUs (Intel Xeon).", "pydefect, finite-size charge corrections, 20 runs: 2 to 4 s each on 4 vCPUs, summing to 45 s.", "Its runs, timed or not, include those on the perfect crystal, and the semilocal search for the defect's structures."]}}